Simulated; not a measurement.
{"reaction": "YCp3(PMe3) → YCp3 + PMe3", "what": "Loss of PMe3 from tris(cyclopentadienyl)(trimethylphosphine)yttrium as a neutral molecule, in the gas", "ligands": {"Cp": "cyclopentadienyl", "PMe3": "trimethylphosphine"}, "about": "Each species is calculated as one uncharged molecule in vacuum, in its lowest form found, whatever its form in a real solid, liquid or vapour. Molecules are chosen to fill series, and some have never been made.", "series": ["Loss of L from YCp3L as a neutral molecule, in the gas"], "method": {"program": "The DFT code, in Gaussian basis sets, with all electrons and scalar relativity (X2C).", "structures": "Shapes, conformers and spins were searched with the learned potential OrbMol-v2. The lowest few of each spin were then relaxed in PBE0-D3(BJ), which also gave the harmonic vibrations. That used x2c-TZVPPall on C and H, and the energies' basis on other atoms.", "energies": "Single points on those structures, each with a search for lower electronic states, in x2c-TZVPPall (quadruple zeta from K on) with added diffuse functions, and with no counterpoise correction. Open shells are unrestricted, and so is a singlet where that lowers it. Each species has the spin that is lowest in ωB97M-V, which is the main method. ωB97M(2) is a double hybrid.", "thermal_terms": "An ideal gas at 1 bar, of rigid rotors with PBE0-D3(BJ)'s unscaled harmonic vibrations. The entropy of modes under about 100 cm⁻¹ is damped by Grimme's formula. Only one conformer counts, so entropies and free energies of floppy molecules are rough. All the methods share these terms, and the spin–orbit shift.", "charges_and_bond_orders": "Intrinsic charges and spin populations come from the DFT code's own form of intrinsic atomic orbitals, and bond orders are Wiberg–Mayer indices in similar orbitals.", "spin_orbit_coupling": "Its shift is that of self-consistent two-component PBE0, in a triple-zeta basis with spin–orbit core potentials on heavy atoms. A light degenerate radical has its first-order lowering instead, and a free F, Cl or Br atom has its hydride's shift plus that lowering (an atom's from the DFT code's built-in PBE atom)."}, "check_against_measurements": "This reaction counts as unchecked, as the check had too few cases like it. On 25 measured binding enthalpies of neutral ligands (mostly CO on transition metals, and amines and ethers on group 13), ωB97M-V is off by a mean of 13 kJ/mol (12%), and misses the marks that were set beforehand.", "check_of_the_search": "Of 139 random reactions that were searched again, with 2.5 times the effort and other random starts, 0 of 263 species and 2 of 32 saddles came out over 4 kJ/mol lower. The largest fall in a barrier was 41 kJ/mol (13%). The reaction enthalpies moved by a mean of 0.1 kJ/mol (0.04%). That leaves out 1 whose repeat hadn't ended.", "products_less_reactants": {"enthalpy_at_298_K_kJ_per_mol": {"ωB97M-V": 88.4, "PBE0-D3(BJ)": 91.7, "r²SCAN-D4": 87.9, "ωB97M(2)": 89.6}, "agreement": "The 4 values agree on its sign. They span 4 kJ/mol, or 4% of ωB97M-V's.", "its_parts_kJ_per_mol": {"ωB97M-V electronic energy": 95.1, "spin–orbit shift": 0.0, "PBE0-D3(BJ) zero-point energy": -5.7, "heating to 298 K": -1.1}, "PBE0-D3(BJ)_entropy_at_298_K_J_per_mol_K": 171, "ωB97M-V_Gibbs_energy_at_1_bar_kJ_per_mol": {"298 K": 37, "500 K": 2, "700 K": -33}, "D3(BJ)_dispersion's_part_of_PBE0's_value_kJ_per_mol": 39.5}, "the_broken_bond_in_PBE0-D3(BJ)": {"ligand": "PMe3", "distances_Å": {"Y–P": 2.888}, "bond_order": 0.47, "relaxed_force_constant_N_per_m": 66, "ligand's_intrinsic_charge_e": 0.27, "ligand's_Bader_charge_e": 0.07, "electronic_energy_to_part_the_unrelaxed_fragments_kJ_per_mol": 114, "their_relaxation_afterwards_kJ_per_mol": {"the rest": -14, "the ligand": -2}}, "ceilings_on_the_rate": {"method": "A rough ceiling, as no path was searched: the equilibrium constant, times the rate at which the two products would rejoin if every collision of hard spheres 5 Å across did so, and at most kT/h. A barrier to rejoining, a change of spin or the need to line up makes the real rate lower, perhaps by powers of ten. It's the forward rate alone, in the high-pressure limit, so a small molecule at a reactor's pressure can be far slower, and a surface far faster. The rates aren't checked against measurements, and an error of 10 kJ/mol changes one 8-fold at 300 °C. The methods share their entropies, whose error can be tenfold too, and isn't in the spread.", "200 °C": {"log10_of_the_rate_per_s": {"ωB97M-V": 9.0, "PBE0-D3(BJ)": 8.6, "r²SCAN-D4": 9.0, "ωB97M(2)": 8.8}, "spread_across_methods_in_powers_of_ten": 0.4, "in_ωB97M-V": {"set_by": "the products' parting", "ΔH_kJ_per_mol": 86, "log10_of_the_prefactor_of_exp(−ΔH/RT)_per_s": 18.4}}, "300 °C": {"log10_of_the_rate_per_s": {"ωB97M-V": 10.7, "PBE0-D3(BJ)": 10.4, "r²SCAN-D4": 10.7, "ωB97M(2)": 10.5}, "spread_across_methods_in_powers_of_ten": 0.3, "in_ωB97M-V": {"set_by": "the products' parting", "ΔH_kJ_per_mol": 84, "log10_of_the_prefactor_of_exp(−ΔH/RT)_per_s": 18.3}}, "400 °C": {"log10_of_the_rate_per_s": {"ωB97M-V": 11.8, "PBE0-D3(BJ)": 11.6, "r²SCAN-D4": 11.9, "ωB97M(2)": 11.7}, "spread_across_methods_in_powers_of_ten": 0.3, "in_ωB97M-V": {"set_by": "the products' parting", "ΔH_kJ_per_mol": 82, "log10_of_the_prefactor_of_exp(−ΔH/RT)_per_s": 18.2}}}, "species": [{"species": "YCp3(PMe3)", "name": "tris(cyclopentadienyl)(trimethylphosphine)yttrium", "formula": "C18H24PY", "spin": "singlet", "starts_relaxed": {"by the learned potential": 48, "by DFT, until clearly higher": 1}, "in_PBE0-D3(BJ)": {"bonds_to_the_centre": [{"ligand": "Cp", "count": 3, "binds": "by 5 of its 5 possible donor atoms", "distances_Å": {"Y–C": [2.681, 2.684, 2.705, 2.731, 2.733]}, "sum_of_those_bonds'_orders": 0.95, "ligand's_intrinsic_charge_e": -0.44}, {"ligand": "PMe3", "count": 1, "distances_Å": {"Y–P": 2.888}, "bond_order": 0.47, "relaxed_force_constant_N_per_m": 66, "ligand's_intrinsic_charge_e": 0.27}], "angles_degrees": {"Cp–Y–Cp": [118, 119], "Cp–Y–P": [97]}, "centre's_charge_e": {"intrinsic": 1.05, "Bader": 1.91}, "dipole_moment_D": 4.21, "highest_filled_level_eV": -5.32, "orbital_gap_eV": 4.86, "zero_point_energy_kJ_per_mol": 962.2, "entropy_at_298_K_J_per_mol_K": 628, "strongest_harmonic_infrared_bands_[cm⁻¹,km/mol]": [[264, 52], [779, 157], [791, 499], [970, 92], [1038, 49]], "atoms_Å": "Y 0.000 0.000 0.000; C -0.918 -2.317 1.121; C -1.806 -2.048 0.069; C -1.101 -2.187 -1.150; C 0.221 -2.540 -0.841; C 0.344 -2.598 0.564; H -1.158 -2.296 2.172; H -2.861 -1.844 0.173; H -1.512 -2.062 -2.140; H 1.011 -2.729 -1.551; H 1.238 -2.860 1.111; C 0.043 1.184 -2.460; C 0.770 -0.004 -2.623; C 1.941 0.093 -1.847; C 1.952 1.365 -1.236; C 0.776 2.036 -1.601; H -0.879 1.432 -2.965; H 0.475 -0.849 -3.225; H 2.718 -0.653 -1.771; H 2.731 1.748 -0.594; H 0.490 3.031 -1.295; C 0.640 -0.019 2.607; C 1.548 0.879 2.006; C 0.831 2.032 1.630; C -0.516 1.830 1.960; C -0.637 0.559 2.569; H 0.889 -0.985 3.018; H 2.612 0.728 1.899; H 1.243 2.909 1.156; H -1.309 2.554 1.838; H -1.546 0.120 2.951; C -2.696 2.893 -0.892; P -2.620 1.111 -0.496; C -3.832 0.995 0.867; C -3.570 0.395 -1.882; H -2.131 3.089 -1.803; H -2.244 3.469 -0.085; H -3.727 3.222 -1.033; H -4.796 1.416 0.573; H -3.457 1.534 1.736; H -3.968 -0.048 1.151; H -2.998 0.485 -2.806; H -4.530 0.899 -2.005; H -3.744 -0.665 -1.697"}}, {"species": "YCp3", "name": "tris(cyclopentadienyl)yttrium", "formula": "C15H15Y", "spin": "singlet", "starts_relaxed": {"by the learned potential": 32, "by DFT, until clearly higher": 1}, "in_PBE0-D3(BJ)": {"bonds_to_the_centre": [{"ligand": "Cp", "count": 3, "binds": "by 5 of its 5 possible donor atoms", "distances_Å": {"Y–C": [2.656, 2.656, 2.673, 2.674, 2.71]}, "sum_of_those_bonds'_orders": 0.99, "ligand's_intrinsic_charge_e": -0.42}], "angles_degrees": {"Cp–Y–Cp": [120]}, "centre's_charge_e": {"intrinsic": 1.26, "Bader": 1.95}, "dipole_moment_D": 0.0, "highest_filled_level_eV": -5.59, "orbital_gap_eV": 4.24, "zero_point_energy_kJ_per_mol": 661.1, "entropy_at_298_K_J_per_mol_K": 484, "strongest_harmonic_infrared_bands_[cm⁻¹,km/mol]": [[229, 22], [281, 79], [793, 476], [804, 174], [1041, 89]], "atoms_Å": "Y 0.000 0.000 0.000; C 0.052 1.535 2.188; C -0.805 2.228 1.315; C -0.048 2.664 0.214; C 1.295 2.279 0.428; C 1.357 1.582 1.646; H -0.228 1.089 3.132; H -1.864 2.375 1.453; H -0.419 3.237 -0.625; H 2.125 2.491 -0.228; H 2.243 1.162 2.096; C -2.144 -0.526 -1.505; C -2.591 0.342 -0.482; C -2.529 -0.355 0.735; C -2.044 -1.657 0.468; C -1.835 -1.766 -0.918; H -2.096 -0.293 -2.560; H -2.926 1.358 -0.619; H -2.809 0.028 1.704; H -1.906 -2.444 1.195; H -1.474 -2.639 -1.436; C 1.263 -2.271 -0.556; C 2.141 -1.571 0.303; C 2.639 -0.459 -0.398; C 2.040 -0.441 -1.670; C 1.200 -1.574 -1.773; H 0.740 -3.185 -0.316; H 2.419 -1.867 1.305; H 3.338 0.268 -0.017; H 2.227 0.284 -2.449; H 0.621 -1.854 -2.639"}}, {"species": "PMe3", "name": "trimethylphosphine", "formula": "C3H9P", "smiles": "CP(C)C", "spin": "singlet"}], "run_times": ["search over shapes, conformers and spins, with the learned potential OrbMol-v2, 3 runs (13 to 44 atoms): 17 to 259 s each on 4 vCPUs (AMD EPYC, Intel Xeon).", "PBE0-D3(BJ) relaxations and vibrations, in the DFT code (44 atoms): 1,412 s on 32 vCPUs (Intel Xeon).", "single points in four functionals, with PBE0's charges and bond orders, in the DFT code (44 atoms): 784 s on 32 vCPUs (Intel Xeon).", "PBE0-D3(BJ) relaxations and vibrations, in the DFT code (31 atoms): 228 s on 16 vCPUs (AMD EPYC).", "single points in four functionals, with PBE0's charges and bond orders, in the DFT code (31 atoms): 197 s on 16 vCPUs (AMD EPYC).", "PBE0-D3(BJ) relaxations and vibrations, in the DFT code (13 atoms): 23 s on 4 vCPUs (AMD EPYC).", "single points in four functionals, with PBE0's charges and bond orders, in the DFT code (13 atoms): 56 s on 4 vCPUs (AMD EPYC).", "PBE0 single points without and with spin–orbit coupling, in the DFT code, 2 runs (31 to 44 atoms): 23 to 66 s each on 16 vCPUs (AMD EPYC).", "PBE0 single points without and with spin–orbit coupling, in the DFT code (13 atoms): 5 s on 4 vCPUs (AMD EPYC).", "PBE0-D3(BJ) single points of the two unrelaxed fragments, in the DFT code (31 atoms): 46 s on 16 vCPUs (AMD EPYC)."]}